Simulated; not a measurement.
{"formula": "La8CoAl2", "space_group": "C2/m", "property": "orbital make-up of the electronic states", "method": {"name": "r²SCAN, with Löwdin's projections of the states", "program": "our DFT code", "known_error": "In our tests on 61 crystals, our DFT code and VASP agreed within 0.05 eV on a centre and 1 point on a share nine times in ten, but another choice of orbitals often changes a share by 10 to 60% of itself, and typically moves a centre by 0.1 eV, or by 0.3 for an early metal's d and 0.7 for a metal's p."}, "notes": ["Our DFT code projects the states on free atoms' orbitals, made orthogonal by Löwdin's method, and our own script averages over energy, so counts and shares are approximate.", "A shell's centre is the mean energy of the middle 80% of its filled states, over all its element's atoms, and its marks are the means around their 10% and 90% points. Its count includes its share of the bonds, so a formally empty shell has one too.", "Energies are from the Fermi level, and states are counted down to −12 eV, or −17 for La 5d and Al 3p. A shell may have gaps between its marks, so its centre is a mean and needn't be a level. Weight in a distant band can pull a mark far out, and the centre too.", "Densities of states are of both spins, and are converged to about 5%, except beside narrow peaks and in dips. Those at the Fermi level are averaged over about 0.1 eV, so beside a steep edge they take in its tail.", "The rest of the states lies in shells that aren't named, such as most elements' outer s, or in no orbital, as between the atoms. Most metals' empty p shells aren't projected on, so their neighbours' counts and shares take in part of that weight.", "The d shell of La is wide enough to take in part of the neighbours' states, so its weight in the filled states and at the Fermi level can be too high.", "The f shell of La is empty in the free atom, so its count is mixed in from other states, and its weight in the filled states and at the Fermi level depends much on the projection.", "The remaining notes are on the crystal's structure and ground state.", "r²SCAN puts the magnetic metals Cr, Fe and Co too low in energy beside many of their compounds, so one that has been made can seem unstable, most of all where that element is among its competing phases."], "caution": "The crystal's structure or ground state is in some doubt; see the notes after the results.", "structure": {"cell": {"a": 18.861, "b": 5.5, "c": 6.849, "beta": 112.06}, "sites": [["La", "4i", 0.0886, 0, 0.3864], ["La", "4i", 0.149, 0, 0.9231], ["La", "4i", 0.2851, 0, 0.7494], ["La", "4i", 0.4957, 0, 0.2139], ["Co", "2a", 0, 0, 0], ["Al", "4i", 0.327, 0, 0.3144]], "relaxed_in": "r²SCAN", "starting_structure": "a calculated one from the Alexandria database"}, "values": {"filled_shells": {"La 5d": {"electrons_per_atom": 2.3, "centre_eV": -1.32, "lower_mark_eV": -3.4, "upper_mark_eV": -0.3}, "La 4f": {"electrons_per_atom": 0.2, "centre_eV": -0.97, "lower_mark_eV": -2.3, "upper_mark_eV": -0.1}, "Co 3d": {"electrons_per_atom": 7.9, "centre_eV": -1.75, "lower_mark_eV": -2.4, "upper_mark_eV": -0.8}, "Al 3p": {"electrons_per_atom": 2.1, "centre_eV": -1.29, "lower_mark_eV": -2.1, "upper_mark_eV": -0.5}}, "states_at_the_fermi_level_per_eV_per_atom": 0.92, "mean_states_per_eV_per_atom_in_ranges_from_the_fermi_level": {"−1.5 to 0 eV": 1.15, "−0.3 to 0 eV": 0.92, "0 to 0.3 eV": 0.84, "0 to 1.5 eV": 1.25}, "shares_at_the_fermi_level_percent": {"La 5d": 70, "La 4f": 9, "Co 3d": 5, "Al 3p": 5, "the rest": 10}, "states_at_the_fermi_level_per_eV_per_atom_of_its_element": {"La 5d": 0.89, "La 4f": 0.12, "Co 3d": 0.53, "Al 3p": 0.27}}, "ground_state": {"method": "r²SCAN", "program": "our DFT code", "energy_above_hull_meV_per_atom": 30, "magnetic_order": "antiferromagnetic"}, "notes_on_the_results": {"notes": ["Within 1.5 eV of the Fermi level the density of states, per eV and atom and averaged over about 0.1 eV, is highest (1.90) at the upper end of that range. Within 1.5 eV of the Fermi level it is lowest (0.77) at +0.30 eV.", "The remaining notes are on the crystal's structure and ground state.", "DFT often gives a metal weak moments that the real one lacks, so this one's may not be real."]}, "run_times": {"this_property": ["Our DFT code, r²SCAN single point with density of states (22 atoms, 105 k-points, 480-point k-mesh for the density of states, spin-polarised): 6.6 min on 16 vCPUs (AMD EPYC)."]}}